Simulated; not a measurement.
{"formula": "Ca2Ge", "space_group": "Pnma", "property": "relaxed structure and ground state", "method": {"name": "r²SCAN-L", "program": "VASP 6.6.1", "in_general": "The crystal is relaxed with density functional theory in VASP, a plane-wave PAW code, using r²SCAN-L, a meta-GGA functional that takes the density's Laplacian in place of the orbitals' kinetic energy, with spin. DFT starts from a learned potential's guess (PET-MAD or PET-OMat) where that lies near the starting structure, and from the starting structure too where the guess goes far. A few collinear magnetic orders are tried wherever a moment survives, and the relaxation keeps the starting symmetry unless such an order lowers it. All this is at 0 K, for perfectly ordered crystals, without zero-point energy, spin–orbit coupling, a Hubbard U or long-range dispersion forces. VASP gives the energies, forces and stresses, and our own optimiser moves the atoms and the cell, with the stress corrected for the finite cutoff. With moments it converges badly in VASP at these settings. In our tests on 16 small magnets a tenth of its runs failed, and only four crystals had a result after four or more hours on 16 CPUs. Four elements that it doesn't take here converged in it to energies that seem too low by over 0.1 eV per atom, and a compound could do the same.", "caveats": ["In our tests this functional took one or more elements, which it isn't run on, to energies that seem too low by over 0.1 eV per atom. A compound could do the same.", "This is the usual orthorhombic Ca₂Ge. A hexagonal structure has also been reported, whose bonds are implausible."]}, "structure": {"cell": {"a": 7.636, "b": 4.807, "c": 8.978}, "sites": [["Ca", "4c", 0.0192, 0.25, 0.176], ["Ca", "4c", 0.152, 0.25, 0.5749], ["Ge", "4c", 0.2535, 0.25, 0.8956]], "relaxed_in": "r²SCAN-L", "starting_structure": "a calculated one from the Materials Project", "before_relaxation": {"space_group": "Pnma", "cell": {"a": 7.649, "b": 4.851, "c": 9.014}, "sites": [["Ca", "4c", 0.0182, 0.25, 0.1783], ["Ca", "4c", 0.1544, 0.25, 0.5762], ["Ge", "4c", 0.2535, 0.25, 0.8978]]}}, "values": {"volume_Å3_per_atom": 27.46, "density_g_per_cm3": 3.08, "formation_energy_eV_per_atom": -0.687, "band_gap_eV": 0.58, "least_direct_gap_eV": 0.58, "magnetic_order": "none"}, "notes_on_the_results": {"notes": ["Relaxed Ca₂Ge: space group Pnma, 12 atoms in the primitive cell, 27.46 Å³ per atom, 3.08 g/cm³", "Neighbours: Ca1 has 5 Ge (1 at 3.09, 2 at 3.24 and 2 at 3.56 Å) and 6 Ca at 3.53 to 3.72 Å. Ca2 has 4 Ge (3 at 2.98 and 1 at 3.05 Å) and 8 Ca at 3.53 to 3.72 Å. Ge has 9 Ca at 2.98 to 3.56 Å.", "Formation energy: −0.687 eV per atom, from fcc Ca (space group Fm-3m) and Ge (space group Fd-3m).", "Magnetism: no moments survive from a start with parallel spins.", "Band gap (r²SCAN-L): 0.58 eV, direct, at Γ."]}, "run_times": {"this_calculation": ["VASP, r²SCAN-L single point (12 atoms, 16 k-points, spin-polarised, light settings): 20 min on 4 vCPUs (Intel Xeon).", "VASP, r²SCAN-L single point (12 atoms, 60 k-points): 6.0 min on 16 vCPUs (Intel Xeon).", "The learned potential PET-OMat, finite-difference Hessian to precondition DFT's relaxation (12 atoms): 8 s on 4 vCPUs (Intel Xeon).", "VASP, r²SCAN-L relaxation (12 atoms, 45 k-points, 5 steps): 11 min on 16 vCPUs (Intel Xeon).", "VASP, r²SCAN-L single point with band energies (12 atoms, 60 k-points, bands at 91 k-points): 11 min on 16 vCPUs (AMD EPYC).", "Together these used 8.9 vCPU-hours."]}}